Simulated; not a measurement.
{"formula": "Li3In2(PO4)3", "space_group": "R-3", "property": "relaxed structure and formation energy", "method": {"name": "r²SCAN", "program": "dft", "known_error": "On oxides and halides in our tests, it missed measured formation enthalpies by 0.07 eV per atom and volumes by 1% on average. Its competing phases and elements may have used any of our builds. Put on one zero, their energies agreed within 0.13 meV per atom in nine of ten, but about one magnetic run in fifty ended in another state."}, "notes": ["A learned potential took the relaxation's first steps, and DFT finished it. No distortion of lower symmetry was looked for, except any that an order of spins or orbitals brings, so the crystal may be unstable against one.", "The hull is built from a list of measured and predicted phases of these elements, in the same method. Most of those were relaxed by a learned potential and then loosely by DFT, which in a few left the potential's cell as it was.", "A label such as In1 counts that element's sites, in the structure's order.", "The formation energy is relative to bcc Li, tetragonal In, black P (measured enthalpies usually start from red P or else from white P, which lies higher) and O₂ molecules.", "The gap in r²SCAN is typically 20 to 30% too narrow, by our tests."], "structure": {"cell": {"a": 8.535, "c": 23.322}, "sites": [["Li", "18f", 0.0193, 0.3781, 0.2137], ["In", "6c", 0, 0, 0.1544], ["In", "6c", 0, 0, 0.3539], ["P", "18f", 0.0007, 0.7033, 0.2489], ["O", "18f", 0.0051, 0.7988, 0.3033], ["O", "18f", 0.0652, 0.8388, 0.5878], ["O", "18f", 0.0783, 0.5684, 0.8654], ["O", "18f", 0.0931, 0.5645, 0.563]], "relaxed_in": "r²SCAN", "before_relaxation": {"source": "a calculated one from the Materials Project", "space_group": "R-3", "cell": {"a": 8.51, "c": 23.23}, "sites": [["Li", "18f", 0.0188, 0.3776, 0.2136], ["In", "6c", 0, 0, 0.1543], ["In", "6c", 0, 0, 0.354], ["P", "18f", 0.0009, 0.7031, 0.2489], ["O", "18f", 0.0058, 0.7993, 0.3032], ["O", "18f", 0.0657, 0.8389, 0.5879], ["O", "18f", 0.0777, 0.5684, 0.8653], ["O", "18f", 0.0929, 0.5643, 0.5631]]}}, "values": {"formation_energy_eV_per_atom": -2.379, "energy_above_hull_meV_per_atom": 8, "cohesive_energy_eV_per_atom": 5.07, "band_gap_eV": 4.75, "gap_is_direct": false, "least_direct_gap_eV": 4.78, "density_g_per_cm3": 3.63, "volume_Å3_per_atom": 12.26, "magnetic_order": "none", "dimensions_of_bonding": 3, "is_polar": false, "nearest_neighbours_Å": {"P–O": 1.5, "Li–O": 1.92, "In–O": 2.1}, "neighbours": {"Li": "4 O at 1.92 to 2.16 Å [LiO₄, with angles of 87 to 126°]", "In1 and In2": "6 O at 2.10 to 2.19 Å [InO₆ octahedron, angles 82 to 100°]", "P": "4 O (1 at 1.50, 2 at 1.54 and 1 at 1.58 Å)", "O1": "1 P at 1.50 Å and 1 In at 2.10 Å (P–O–In 156°)", "O2 and O4": "1 P at 1.54 Å, 1 Li at 1.92 to 1.95 Å and 1 In at 2.14 to 2.19 Å", "O3": "1 P at 1.58 Å, 2 Li at 1.96 and 2.16 Å and 1 In at 2.16 Å"}, "shortest_distances_of_other_pairs_Å": {"Li–In": 2.95, "Li–Li": 3.38}, "lowest_mixture_of_other_formulas": [{"formula": "InPO4", "space_group": "Cmcm", "share_of_atoms": 0.6, "formation_energy_eV_per_atom": -2.253, "structure_is_from": "the Materials Project"}, {"formula": "Li3PO4", "space_group": "Pmn2_1", "share_of_atoms": 0.4, "formation_energy_eV_per_atom": -2.588, "structure_is_from": "the Materials Project"}], "energy_above_that_mixture_meV_per_atom": 8}, "measured": ["Measured: density 3.72 g/cm³ (hexagonal low-temperature modification, single crystal, calculated from lattice parameters)."], "notes_on_the_results": {"notes": ["Through its 4 O, Li shares an edge with 1 In, and corners with 2 Li (Li–O–Li 110°), 2 In and 4 P. Through its 6 O, In1 shares edges with 3 Li, and corners with 3 Li and 6 P. Through its 6 O, In2 shares corners with 3 Li and 6 P. Through its 4 O, P shares corners with 4 Li and 4 In.", "Another structure of this formula, one from the Materials Project in space group P2_1/c, lies 1 meV per atom below the crystal, which counts as a tie, and its volume is about 5% smaller.", "The relaxed crystal is itself among the listed phases, one from the Materials Project, and the Materials Project or the COD lists a sample in its space group.", "No moments survive from a start with parallel spins.", "The band gap is indirect, from a point near k = (0.43, −0.39, 1.34) to Γ. The least direct gap lies at Γ. Here k is in the reciprocal axes of the conventional cell."]}, "run_times": {"relaxation_and_ground_state": ["The learned potential PET-MAD, first guess at the structure, which DFT may not use (40 atoms): 23 s on 4 vCPUs (Intel Xeon).", "r²SCAN single point, 2 runs (40 atoms): 9 s (25 k-points, spin-polarised) and 14 s (98 k-points) on 16 vCPUs (AMD EPYC).", "r²SCAN relaxation (40 atoms, 25 k-points, 6 steps): 11 s on 16 vCPUs (AMD EPYC).", "r²SCAN single point with band energies, 2 runs (40 atoms, 25 k-points): 18 s (bands at 26 k-points) and 19 s (bands at 44 k-points) on 16 vCPUs (AMD EPYC).", "Together these used 20 vCPU-minutes."]}}